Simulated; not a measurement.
{"material": "amorphous SiO₂/largely crystalline HfO₂ with an oxide layer of 75% Zr and 25% B", "family": "dipole layers between amorphous silica and largely crystalline hafnia", "design": {"dopant": "B", "codopant": "Zr", "share": 75}, "added_cations_1e14_per_cm2": {"B": 1.81, "Zr": 5.44}, "method": "Learned potentials made this structure. NEP89 quenched the two films, and PET-MAD relaxed them, and then, with every mass set to 25 u, melted the middle of the stack at 5000 K, held it at 3200 K for 4.5 ps, cooled it to 1400 K in 9 ps and then to 100 K, and relaxed it. r²SCAN at 500 eV (PAW, Γ point, dipole correction) then relaxed it for up to 12 steps, towards 0.12 eV/Å. Atoms tagged 0 stayed where the potentials put them, and those tagged 2 moved as one body. The undoped stacks' and crystalline oxides' values were calculated beforehand in the DFT code, with the same PAW files. A threshold shift is the vacuum step of a blank, which is the same stack with a layer of HfO₂, less this stack's.", "check_against_measurements": "This method missed its check: for six elements, differences between mean shifts were 0.32 V off, where 0.25 was allowed and predicting no change gives 0.44. That supports a large change's direction, and not its size. The other quantities are unchecked. No measured shift was compared for B. No measured shift was compared for Zr.", "limits": "There is no silicon channel, gate metal or fixed charge, and the layer was put at the interface by hand. The potentials have no explicit long-range electrostatics. PET-MAD's energies favour large dipoles more than r²SCAN's do, so it probably exaggerates differences between layers. The slab's free faces can set its gap. The melt's height is fixed by an assumed volume for each oxide, which the added thickness mostly repeats.", "note": "This is one small glass. Its step scatters from glass to glass by 0.6 to 1.2 V, depending on the layer, so only the mean of many is a prediction. A state's shares are as the DFT code divides it among the atoms, and another division would give other shares.", "zero_of_the_shifts": "The blank only adds HfO₂ to HfO₂, which should shift nothing, yet its vacuum step lies 0.26 ± 0.05 V from that of the stack with no layer, for an unknown cause. So the zero of these shifts is unsure by about that much, and those from the blank were mostly more negative than the measured ones. This layer's mean shift is negative from the blank and positive from the stack with no layer, so the calculation doesn't show which way it moves a threshold.", "threshold_shift_of_all_cells_V": {"mean": -0.106, "standard_error": 0.074, "cells": 128, "mean_from_the_stack_with_no_layer": 0.158}, "r2SCAN": {"vacuum_step_hafnia_less_silica_eV": -0.958, "slab_gap_eV": 4.095, "highest_filled_state_shares": {"Si": 0.0, "O": 0.95, "Hf": 0.05, "Zr": 0.0, "B": 0.0}, "lowest_empty_state_shares": {"Si": 0.01, "O": 0.34, "Hf": 0.03, "Zr": 0.61, "B": 0.0}, "threshold_shift_V": -0.908, "largest_force_left_eV_per_angstrom": 0.101, "dopants": {"B": {"effective_coordination_number": 2.95, "oxygen_bond_angstrom": 1.374, "share_of_its_oxygens_on_Si": 0.0, "share_of_its_oxygens_on_Hf": 0.2}, "Zr": {"effective_coordination_number": 4.61, "oxygen_bond_angstrom": 2.039, "share_of_its_oxygens_on_Si": 0.48, "share_of_its_oxygens_on_Hf": 0.3}}, "Si_O_Si_bridges": 42, "oxygens_on_one_Si": 12, "O_O_bonds": 0}, "structure_from_the_learned_potentials": {"cell_angstrom": [10.5, 10.5, 29.0], "elements": "Si O O O O Si O Si O O O O O O O O Si O O O O Si Si O Si Si Si Si O O O O O O O O O Si O O O Si Si O O O Si O Si Si Si Si O O Si O O O O O O O Si Si O O Si Si O Si O O O O O O O Hf O O O O O O Hf Hf Hf Hf Hf Hf Hf O O Hf Hf Hf Hf Hf Hf Hf Hf Hf Hf O O O O O Hf O O O Hf O O Hf O O O O O O O O O O O O O Hf O O Hf O O O O O Hf O O O O O O Zr O O Zr O O O O O O Zr O B O O Zr O B O Zr Zr O", "tags": "00000110011001011111111110001000100000011011111001110100100101001111111022111212111212111222212111111221221221112122111222122212221122221112211211111111111111111111111", "positions_angstrom": [[9.438, 1.567, 7.32], [3.667, 6.087, 7.48], [10.252, 8.343, 5.7], [7.912, 2.169, 7.473], [0.241, 3.894, 8.601], [0.565, 7.612, 12.117], [6.143, 4.801, 14.691], [0.986, 3.529, 7.228], [6.335, 0.138, 7.234], [6.362, 3.15, 11.405], [3.29, 9.712, 12.184], [3.45, 8.221, 9.003], [4.907, 9.695, 5.343], [1.634, 1.301, 11.216], [9.073, 8.654, 8.199], [0.404, 3.613, 13.274], [10.225, 4.765, 12.403], [7.026, 0.664, 11.036], [0.171, 4.852, 10.876], [3.747, 7.514, 13.848], [2.156, 7.463, 11.782], [6.171, 7.023, 10.721], [8.405, 0.449, 11.879], [0.035, 6.25, 12.977], [9.784, 4.775, 9.523], [6.342, 1.71, 7.59], [2.511, 9.424, 8.413], [1.383, 8.343, 5.903], [0.23, 8.648, 13.303], [2.467, 2.821, 7.35], [5.47, 8.047, 7.283], [5.261, 2.635, 6.774], [8.722, 1.709, 12.829], [9.355, 0.16, 6.539], [1.267, 4.969, 6.554], [10.402, 2.577, 6.464], [9.43, 6.233, 8.94], [3.481, 10.419, 5.754], [10.253, 1.352, 8.714], [1.574, 10.102, 9.504], [5.43, 6.484, 9.379], [2.72, 5.62, 6.233], [3.876, 7.792, 15.463], [8.347, 4.12, 9.955], [5.818, 1.894, 9.122], [4.993, 7.78, 11.563], [3.022, 0.817, 12.062], [7.583, 8.795, 5.954], [6.082, 9.27, 6.419], [5.858, 1.743, 10.729], [3.576, 8.118, 12.35], [9.046, 7.701, 9.544], [2.229, 6.995, 5.469], [9.718, 0.217, 10.91], [9.071, 9.065, 6.61], [2.196, 9.582, 5.184], [9.478, 10.177, 15.618], [1.453, 8.596, 7.509], [3.56, 4.339, 5.566], [7.546, 7.801, 10.228], [3.37, 10.364, 7.395], [10.166, 7.869, 10.756], [4.518, 7.212, 8.292], [3.714, 2.834, 6.253], [8.141, 9.683, 12.809], [8.608, 4.363, 12.534], [0.222, 0.564, 16.104], [7.458, 4.308, 11.314], [4.367, 1.41, 11.305], [0.524, 0.7, 10.082], [4.245, 9.384, 15.481], [3.457, 1.497, 5.324], [0.287, 9.837, 21.789], [3.791, 2.063, 21.997], [1.683, 10.412, 15.959], [1.94, 0.74, 19.681], [3.818, 8.681, 18.212], [7.29, 0.591, 23.378], [5.586, 3.449, 20.158], [7.286, 9.837, 21.791], [2.054, 8.708, 20.111], [5.632, 5.978, 19.863], [2.026, 3.462, 20.12], [5.538, 6.998, 23.809], [7.289, 4.82, 19.647], [3.789, 0.589, 23.377], [8.932, 2.163, 18.494], [7.263, 10.028, 19.684], [2.139, 7.428, 18.33], [2.038, 8.428, 22.274], [9.039, 3.181, 22.293], [9.036, 4.555, 23.763], [2.039, 1.741, 23.813], [9.007, 7.506, 18.302], [5.538, 8.428, 22.273], [0.278, 10.016, 19.655], [2.083, 2.305, 18.355], [5.562, 2.124, 18.463], [5.499, 7.386, 18.371], [3.805, 4.838, 19.711], [3.746, 10.055, 19.659], [7.287, 5.847, 23.388], [3.788, 5.848, 23.388], [3.838, 3.387, 18.321], [9.037, 6.997, 23.809], [5.537, 9.802, 23.74], [7.86, 2.116, 15.85], [2.036, 4.555, 23.762], [5.539, 3.18, 22.294], [3.802, 6.18, 18.218], [5.532, 8.685, 20.108], [3.754, 0.854, 17.942], [0.288, 5.847, 23.387], [9.022, 8.698, 20.096], [3.786, 4.588, 21.808], [0.289, 0.591, 23.377], [0.048, 0.897, 17.729], [2.474, 2.436, 16.276], [0.368, 6.062, 17.8], [0.287, 4.589, 21.807], [5.538, 4.556, 23.762], [7.288, 4.59, 21.807], [1.95, 5.977, 19.831], [0.288, 2.066, 21.998], [9.041, 9.8, 23.742], [2.037, 6.997, 23.807], [0.26, 3.36, 18.218], [3.788, 7.311, 21.992], [0.287, 7.311, 21.99], [9.038, 8.426, 22.274], [9.054, 5.974, 19.679], [9.008, 3.441, 20.136], [2.04, 3.18, 22.294], [9.039, 1.74, 23.815], [7.288, 7.31, 21.991], [7.29, 2.065, 21.999], [9.128, 0.733, 19.907], [7.261, 3.433, 18.199], [0.295, 4.804, 19.656], [5.541, 1.74, 23.816], [2.039, 9.802, 23.742], [0.298, 8.599, 18.217], [7.296, 0.94, 18.241], [3.783, 9.836, 21.789], [7.278, 8.643, 18.19], [2.164, 3.219, 14.482], [2.892, 1.338, 13.618], [9.099, 4.837, 15.339], [7.19, 6.177, 15.612], [7.255, 6.158, 17.791], [5.499, 1.748, 16.33], [5.452, 0.703, 19.901], [4.078, 3.747, 14.094], [6.694, 5.707, 11.493], [6.194, 2.536, 14.231], [8.991, 8.771, 14.316], [5.249, 7.137, 16.182], [5.402, 3.726, 14.303], [7.499, 7.433, 14.209], [0.112, 1.99, 15.254], [9.015, 2.884, 14.366], [1.704, 4.964, 15.218], [6.537, 2.094, 15.511], [9.17, 7.42, 16.165], [0.213, 5.99, 15.814], [3.553, 0.637, 15.835], [2.44, 7.439, 16.216]]}, "structure_after_r2SCAN": {"cell_angstrom": [10.5, 10.5, 29.0], "elements": "Si O O O O Si O Si O O O O O O O O Si O O O O Si Si O Si Si Si Si O O O O O O O O O Si O O O Si Si O O O Si O Si Si Si Si O O Si O O O O O O O Si Si O O Si Si O Si O O O O O O O Hf O O O O O O Hf Hf Hf Hf Hf Hf Hf O O Hf Hf Hf Hf Hf Hf Hf Hf Hf Hf O O O O O Hf O O O Hf O O Hf O O O O O O O O O O O O O Hf O O Hf O O O O O Hf O O O O O O Zr O O Zr O O O O O O Zr O B O O Zr O B O Zr Zr O", "tags": "00000110011001011111111110001000100000011011111001110100100101001111111022111212111212111222212111111221221221112122111222122212221122221112211211111111111111111111111", "positions_angstrom": [[9.438, 1.567, 7.32], [3.667, 6.087, 7.48], [10.252, 8.343, 5.7], [7.912, 2.169, 7.473], [0.241, 3.894, 8.601], [0.615, 7.751, 12.025], [6.194, 4.959, 14.516], [0.986, 3.529, 7.228], [6.335, 0.138, 7.234], [6.382, 3.256, 11.37], [3.312, 9.799, 12.048], [3.45, 8.221, 9.003], [4.907, 9.695, 5.343], [1.691, 1.398, 11.118], [9.073, 8.654, 8.199], [0.495, 3.767, 13.158], [10.289, 4.938, 12.351], [7.103, 0.797, 10.929], [0.234, 5.004, 10.828], [3.767, 7.572, 13.674], [2.181, 7.563, 11.635], [6.195, 7.07, 10.666], [8.455, 0.624, 11.815], [0.121, 6.411, 12.954], [9.815, 4.797, 9.515], [6.342, 1.71, 7.59], [2.511, 9.424, 8.413], [1.383, 8.343, 5.903], [0.282, 8.842, 13.154], [2.467, 2.821, 7.35], [5.47, 8.047, 7.283], [5.261, 2.635, 6.774], [8.805, 1.96, 12.63], [9.355, 0.16, 6.539], [1.267, 4.969, 6.554], [10.402, 2.577, 6.464], [9.43, 6.233, 8.94], [3.481, 10.419, 5.754], [10.253, 1.352, 8.714], [1.58, 10.104, 9.502], [5.45, 6.473, 9.352], [2.72, 5.62, 6.233], [3.928, 7.932, 15.261], [8.406, 4.117, 9.968], [5.803, 1.964, 9.092], [5.03, 7.886, 11.446], [3.069, 0.902, 11.964], [7.583, 8.795, 5.954], [6.082, 9.27, 6.419], [5.902, 1.848, 10.69], [3.603, 8.211, 12.2], [9.049, 7.707, 9.519], [2.229, 6.995, 5.469], [9.779, 0.254, 10.917], [9.071, 9.065, 6.61], [2.196, 9.582, 5.184], [9.547, 10.288, 15.511], [1.453, 8.596, 7.509], [3.56, 4.339, 5.566], [7.553, 7.852, 10.176], [3.37, 10.364, 7.395], [10.162, 7.923, 10.706], [4.518, 7.212, 8.292], [3.714, 2.834, 6.253], [8.117, 9.948, 12.831], [8.675, 4.558, 12.495], [0.309, 0.684, 15.92], [7.505, 4.388, 11.298], [4.423, 1.498, 11.257], [0.556, 0.736, 10.058], [4.309, 9.519, 15.213], [3.457, 1.497, 5.324], [0.334, 10.047, 21.522], [3.839, 2.273, 21.73], [1.768, 10.525, 15.794], [1.997, 0.939, 19.445], [3.874, 8.884, 17.94], [7.337, 0.801, 23.111], [5.635, 3.659, 19.895], [7.333, 10.047, 21.524], [2.11, 8.911, 19.846], [5.686, 6.183, 19.619], [2.072, 3.664, 19.856], [5.585, 7.208, 23.542], [7.341, 5.024, 19.384], [3.837, 0.799, 23.109], [8.967, 2.363, 18.216], [7.312, 10.23, 19.426], [2.189, 7.622, 18.114], [2.085, 8.638, 22.006], [9.086, 3.391, 22.026], [9.084, 4.765, 23.495], [2.087, 1.951, 23.546], [9.061, 7.706, 18.072], [5.586, 8.638, 22.006], [0.327, 10.227, 19.394], [2.127, 2.49, 18.119], [5.597, 2.324, 18.236], [5.554, 7.586, 18.134], [3.854, 5.036, 19.455], [3.801, 10.25, 19.403], [7.335, 6.057, 23.121], [3.835, 6.058, 23.12], [3.88, 3.585, 18.067], [9.085, 7.207, 23.541], [5.584, 10.012, 23.473], [7.98, 2.25, 15.744], [2.083, 4.765, 23.495], [5.587, 3.39, 22.027], [3.851, 6.385, 17.986], [5.582, 8.892, 19.841], [3.818, 1.05, 17.719], [0.335, 6.057, 23.119], [9.069, 8.905, 19.834], [3.834, 4.798, 21.541], [0.336, 0.801, 23.109], [0.144, 1.086, 17.523], [2.554, 2.573, 16.049], [0.444, 6.257, 17.575], [0.334, 4.799, 21.54], [5.585, 4.766, 23.495], [7.336, 4.8, 21.54], [1.999, 6.178, 19.603], [0.336, 2.276, 21.731], [9.088, 10.01, 23.474], [2.084, 7.207, 23.54], [0.312, 3.555, 17.948], [3.836, 7.521, 21.724], [0.335, 7.521, 21.723], [9.086, 8.636, 22.006], [9.115, 6.177, 19.431], [9.051, 3.643, 19.855], [2.088, 3.39, 22.026], [9.087, 1.95, 23.548], [7.335, 7.52, 21.723], [7.338, 2.275, 21.732], [9.178, 0.937, 19.634], [7.292, 3.642, 17.931], [0.347, 4.997, 19.392], [5.588, 1.95, 23.548], [2.087, 10.012, 23.474], [0.347, 8.796, 17.968], [7.323, 1.144, 18.018], [3.831, 10.046, 21.521], [7.334, 8.848, 17.925], [2.283, 3.371, 14.29], [2.95, 1.418, 13.512], [9.209, 4.985, 15.171], [7.267, 6.323, 15.412], [7.314, 6.355, 17.574], [5.578, 1.904, 16.097], [5.493, 0.91, 19.674], [4.207, 3.807, 13.854], [6.732, 5.781, 11.459], [6.404, 2.716, 14.059], [9.043, 8.908, 14.19], [5.306, 7.3, 15.968], [5.524, 3.854, 14.108], [7.575, 7.539, 13.982], [0.195, 2.082, 15.042], [9.106, 3.04, 14.245], [1.816, 5.078, 15.101], [6.664, 2.242, 15.349], [9.228, 7.559, 15.946], [0.34, 6.171, 15.596], [3.625, 0.764, 15.63], [2.478, 7.594, 15.989]]}, "run_times": ["melt and quench of 2 cells with the learned potential PET-MAD, 64 runs (167 atoms): 2,121 to 6,222 s each on 4 vCPUs (AMD EPYC, Intel Xeon).", "r²SCAN relaxation, 128 runs (167 atoms): 126 to 1,137 s each on 16 vCPUs (AMD EPYC, Intel Xeon).", "HSE06 single point, 4 runs (167 atoms): 639 to 1,405 s each on 16 vCPUs (AMD EPYC, Intel Xeon)."]}